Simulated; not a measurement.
{"formula": "Mg2Au4AlSn", "space_group": "R-3m", "property": "relaxed structure and formation energy", "method": {"name": "r²SCAN", "program": "dft", "known_error": "On alloys and other crystals with few anions or none in our tests, it missed measured formation enthalpies by 0.05 eV per atom and volumes by 1.5% on average. Its competing phases and elements may have used any of our builds. Put on one zero, their energies agreed within 0.13 meV per atom in nine of ten, but about one magnetic run in fifty ended in another state."}, "notes": ["A learned potential took the relaxation's first steps, and DFT finished it. No distortion of lower symmetry was looked for, except any that an order of spins or orbitals brings, so the crystal may be unstable against one.", "The values with spin–orbit coupling rest on a further run, with no atom moved. All the others leave it out.", "The hull is built from a list of measured and predicted phases of these elements, in the same method. Most of those were relaxed by a learned potential and then loosely by DFT, which in a few left the potential's cell as it was.", "In our tests the cohesive energies of 22 transition metals missed by 0.4 eV per atom on average, and a compound carries its elements' errors in proportion.", "The states at the Fermi level are averaged over about 0.1 eV.", "A label such as Au1 counts that element's sites, in the structure's order.", "The formation energy is relative to hcp Mg, fcc Au, fcc Al and grey Sn.", "Our list of phases has no other structure of this formula, so none was compared.", "r²SCAN puts grey tin, the reference for Sn, about 0.1 eV per atom too far below white tin, the metal (against the real difference in Mehl et al., arXiv:2010.07168). So a metal's formation energy can be about 0.1 eV too high for each Sn atom, as our fit to measured intermetallics also finds, with a wide scatter. That changes its energy above the hull only where elemental Sn is a competing phase."], "structure": {"cell": {"a": 4.629, "c": 23.426}, "sites": [["Mg", "6c", 0, 0, 0.2484], ["Au", "6c", 0, 0, 0.1137], ["Au", "6c", 0, 0, 0.3644], ["Al", "3a", 0, 0, 0], ["Sn", "3b", 0, 0, 0.5]], "relaxed_in": "r²SCAN", "before_relaxation": {"source": "a calculated one from the Alexandria database", "space_group": "R-3m", "cell": {"a": 4.69, "c": 23.417}, "sites": [["Mg", "6c", 0, 0, 0.248], ["Au", "6c", 0, 0, 0.1139], ["Au", "6c", 0, 0, 0.3658], ["Al", "3a", 0, 0, 0], ["Sn", "3b", 0, 0, 0.5]]}}, "values": {"formation_energy_eV_per_atom": -0.391, "energy_above_hull_meV_per_atom": 75, "cohesive_energy_eV_per_atom": 3.39, "band_gap_eV": 0.0, "states_at_fermi_level_per_eV_per_atom": 0.27, "unenhanced_sommerfeld_coefficient_mJ_per_K2_per_mol_of_atoms": 0.64, "density_g_per_cm3": 11.25, "volume_Å3_per_atom": 18.12, "magnetic_order": "none", "formation_energy_with_spin_orbit_eV_per_atom": -0.398, "band_gap_with_spin_orbit_eV": 0.0, "states_at_fermi_level_with_spin_orbit_per_eV_per_atom": 0.27, "dimensions_of_bonding": 3, "is_polar": false, "nearest_neighbours_Å": {"Au–Al": 2.66, "Mg–Au": 2.72, "Au–Sn": 2.95}, "neighbours": {"Mg": "8 Au at 2.72 to 3.16 Å and 3 Sn at 3.29 Å", "Au1": "1 Al at 2.66 Å, 4 Mg (3 at 2.76 and 1 at 3.16 Å), 3 Sn at 2.95 Å and 3 Au at 3.30 Å", "Au2": "4 Mg (1 at 2.72 and 3 at 2.96 Å), 3 Al at 2.77 Å, 6 Au (3 at 3.04 and 3 at 3.30 Å) and 1 Sn at 3.18 Å", "Al": "8 Au (2 at 2.66 and 6 at 2.77 Å) [cube]", "Sn": "8 Au (6 at 2.95 and 2 at 3.18 Å) and 6 Mg at 3.29 Å"}, "shortest_distances_of_other_pairs_Å": {"Mg–Al": 3.33}, "lowest_mixture_of_other_formulas": [{"formula": "MgAuSn", "space_group": "F-43m", "share_of_atoms": 0.375, "formation_energy_eV_per_atom": -0.473, "structure_is_from": "the Materials Project"}, {"formula": "Mg2Au6Al", "space_group": "P4_2/mnm", "share_of_atoms": 0.3, "formation_energy_eV_per_atom": -0.443, "structure_is_from": "Alexandria"}, {"formula": "MgAu2Al", "space_group": "P6_3/mmc", "share_of_atoms": 0.233, "formation_energy_eV_per_atom": -0.532, "structure_is_by_analogy": true}, {"formula": "Au7Al4", "space_group": "P2_1/m", "share_of_atoms": 0.092, "formation_energy_eV_per_atom": -0.349, "structure_is_from": "our own calculations"}], "energy_above_that_mixture_meV_per_atom": 75}, "notes_on_the_results": {"notes": ["No lower state came from starting with parallel spins."]}, "run_times": {"relaxation_and_ground_state": ["The learned potential PET-MAD, first guess at the structure, which DFT may not use (8 atoms): 13 s on 4 vCPUs (AMD EPYC).", "r²SCAN single point, 5 runs (8 atoms): from 7 s (256 k-points, light settings) to 14 s (722 k-points) on 4 vCPUs (AMD EPYC), summing to 52 s.", "r²SCAN relaxation (8 atoms, 256 k-points, 5 steps): 16 s on 4 vCPUs (AMD EPYC).", "r²SCAN relaxation (8 atoms, 722 k-points, 6 steps): 15 s on 16 vCPUs (AMD EPYC).", "r²SCAN single point with band energies (8 atoms, 338 k-points, bands at 154 k-points): 24 s on 4 vCPUs (AMD EPYC).", "r²SCAN single point with density of states (8 atoms, 196 k-points, 1,568-point k-mesh for the density of states): 11 s on 4 vCPUs (AMD EPYC).", "r²SCAN+SOC single point with density of states (8 atoms, 196 k-points, 1,568-point k-mesh for the density of states): 21 s on 16 vCPUs (AMD EPYC).", "Together these used 17 vCPU-minutes."]}}